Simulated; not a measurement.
{"formula": "CaCO3", "space_group": "R-3c", "property": "Seebeck coefficient against doping and temperature", "of": {"carriers": "holes"}, "method": {"name": "Boltzmann equation at a constant relaxation time, on HSE06's bands with spin–orbit coupling, as our own script fitted them to its levels and r²SCAN's", "program": "The DFT code and BoltzTraP2 26.3.1", "known_error": "In our only tests with gaps over 1 eV in r²SCAN, on three oxides and TiCoSb, whose gaps reach 2.2 eV, it fell short of all 14 measured coefficients, typically by a third."}, "notes": ["BoltzTraP2 interpolated the bands from 155 k-points that symmetry leaves distinct, and misses further points near the edges by about 2 meV.", "Each mass is that of one parabolic band with as many holes and the same conductivity or Seebeck coefficient.", "The values without an axis are for grains of all orientations side by side.", "While one sign of carrier conducts, the coefficient depends on how the relaxation time changes with energy, and not on its length. The second set of values has scattering in proportion to the density of states, which in doped crystals missed measurements by more, nearly always falling short, and sometimes had the wrong sign.", "Doping only moves the Fermi level in the static crystal's bands, which is crude at 10²¹ per cm³. Phonon drag and polarons are left out, and whether the crystal can be so doped or so heated isn't calculated.", "The remaining notes are on the crystal's structure and ground state.", "The gap in r²SCAN is typically 20 to 30% too narrow, by our tests."], "caution": "Some of these results are doubtful; see the notes after them.", "values": {"net_doping_per_cm3": [1e+18, 1e+19, 1e+20, 1e+21], "seebeck_coefficient_microvolt_per_K": {"300 K": [763, 564, 367, 177], "600 K": [832, 633, 435, 238], "900 K": [861, 663, 464, 266]}, "seebeck_coefficient_with_scattering_by_density_of_states_microvolt_per_K": {"300 K": [706, 508, 312, 132], "600 K": [797, 599, 401, 208], "900 K": [846, 648, 450, 254]}, "seebeck_coefficient_by_axis_microvolt_per_K": {"a": {"300 K": [766, 568, 370, 181], "600 K": [835, 637, 438, 242], "900 K": [864, 665, 467, 268]}, "c": {"300 K": [745, 546, 349, 157], "600 K": [807, 608, 410, 212], "900 K": [841, 642, 444, 246]}}, "conductivity_over_relaxation_time_1e18_per_ohm_m_s": {"300 K": [0.0083, 0.083, 0.83, 7.7], "600 K": [0.0063, 0.063, 0.62, 6.0], "900 K": [0.005, 0.05, 0.49, 4.8]}, "conductivity_over_relaxation_time_by_axis_1e18_per_ohm_m_s": {"a": {"300 K": [0.011, 0.11, 1.1, 10], "600 K": [0.0083, 0.083, 0.82, 7.9], "900 K": [0.0066, 0.066, 0.66, 6.4]}, "c": {"300 K": [0.0036, 0.036, 0.36, 3.2], "600 K": [0.0023, 0.023, 0.22, 2.1], "900 K": [0.0016, 0.016, 0.16, 1.5]}}, "fermi_level_below_the_valence_band_top_eV": {"300 K": [-0.17, -0.11, -0.05, 0.02], "600 K": [-0.39, -0.28, -0.16, -0.03], "900 K": [-0.64, -0.46, -0.28, -0.09]}, "conductivity_mass_in_electron_masses": {"300 K": [3.4, 3.4, 3.4, 3.6], "600 K": [4.5, 4.5, 4.5, 4.7], "900 K": [5.7, 5.7, 5.7, 5.9]}, "seebeck_mass_in_electron_masses": {"300 K": [8.1, 8.1, 8.0, 7.9], "600 K": [6.9, 6.9, 6.8, 6.6], "900 K": [5.7, 5.7, 5.7, 5.5]}, "highest_power_factor_over_relaxation_time_1e10_W_per_m_K2_s": {"300 K": 24, "600 K": 34, "900 K": 34}, "doping_at_that_power_factor_per_cm3": {"300 K": 1e+21, "600 K": 1e+21, "900 K": 1e+21}, "seebeck_coefficient_at_that_power_factor_microvolt_per_K": {"300 K": 177, "600 K": 238, "900 K": 266}, "gap_of_these_bands_eV": 7.13}, "structure": {"cell": {"a": 5.003, "c": 16.966}, "sites": [["Ca", "6b", 0, 0, 0], ["C", "6a", 0, 0, 0.25], ["O", "18e", 0.2571, 0, 0.25]], "relaxed_in": "r²SCAN", "starting_structure": "a calculated one from the Materials Project"}, "ground_state": {"method": "r²SCAN", "program": "dft", "energy_above_hull_meV_per_atom": 0, "magnetic_order": "none"}, "notes_on_the_results": {"notes": ["The bands are r²SCAN's, corrected by a fit to HSE06's own levels at 55 k-points. Near the edges the fit misses a point that is left out of it by about 4 meV, on average.", "The bands have a gap of 7.13 eV, against a gap of 5.80 eV in r²SCAN with spin–orbit coupling.", "Within 0.3 eV of their top, the valence bands have maxima at the zone-boundary point k = (0, 0.5, 1) (3 valleys). Here k is in the reciprocal axes of the conventional cell. Valleys with a barrier of under 15 meV between them count as one.", "The highest power factor is sought among the dopings of 10¹⁷ to 10²¹ per cm³ that give the coefficient the carriers' own sign, and leave the Fermi level within 0.5 eV of the gap. At 300, 600 and 900 K it is still rising at one of those limits.", "The remaining notes are on the crystal's structure and ground state.", "The crystal's relaxation began in space group P2_1/c with 20 atoms in the primitive cell, and ended within 0.03 Å of the higher symmetry of space group R-3c."]}, "run_times": {"this_property": ["r²SCAN+SOC single point with band energies, 2 runs (10 atoms, 108 k-points): 10 s (bands at 40 k-points) and 21 s (bands at 155 k-points) on 16 vCPUs (AMD EPYC).", "r²SCAN+SOC single point with band energies, 3 runs (10 atoms, 108 k-points): from 9 s (bands at 4 k-points) to 11 s (bands at 10 k-points) on 4 vCPUs (AMD EPYC), summing to 30 s.", "Gaussian-process model of a hybrid's correction to the bands, 3 runs: 1 s each on 4 vCPUs (AMD EPYC), summing to 3 s.", "HSE06+SOC single point with band energies, 2 runs (10 atoms, 50 k-points, light settings): 61 s (bands at 20 k-points) and 66 s (bands at 25 k-points) on 16 vCPUs (AMD EPYC).", "BoltzTraP2, band interpolation and Boltzmann transport (10 atoms, 8 bands, 155 irreducible k-points): 6 s on 4 vCPUs (AMD EPYC).", "BoltzTraP2, band interpolation and search for valleys (10 atoms, 8 bands, 155 irreducible k-points): 3 s on 4 vCPUs (AMD EPYC).", "Together these used 45 vCPU-minutes."]}}